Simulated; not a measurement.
{"formula": "ScHfGe2", "space_group": "Amm2", "property": "orbital make-up of the electronic states", "method": {"name": "r²SCAN, with Löwdin's projections of the states", "program": "our DFT code", "known_error": "In our tests on 61 crystals, our DFT code and VASP agreed within 0.05 eV on a centre and 1 point on a share nine times in ten, but another choice of orbitals often changes a share by 10 to 60% of itself, and typically moves a centre by 0.1 eV, or by 0.3 for an early metal's d and 0.7 for a metal's p."}, "notes": ["Our DFT code projects the states on free atoms' orbitals, made orthogonal by Löwdin's method, and our own script averages over energy, so counts and shares are approximate.", "A shell's centre is the mean energy of the middle 80% of its filled states, over all its element's atoms, and its marks are the means around their 10% and 90% points. Its count includes its share of the bonds, so a formally empty shell has one too.", "Energies are from the Fermi level, and states are counted down to −17 eV. A shell may have gaps between its marks, so its centre is a mean and needn't be a level. Weight in a distant band can pull a mark far out, and the centre too.", "Densities of states are of both spins, and are converged to about 5%, except beside narrow peaks and in dips. Those at the Fermi level are averaged over about 0.1 eV, so beside a steep edge they take in its tail.", "The rest of the states lies in shells that aren't named, such as most elements' outer s, or in no orbital, as between the atoms. Most metals' empty p shells aren't projected on, so their neighbours' counts and shares take in part of that weight.", "The d shell of Sc is wide enough to take in part of the neighbours' states, so its weight in the filled states and at the Fermi level can be too high.", "These states are calculated without spin–orbit coupling, which would split Hf 5d."], "values": {"filled_shells": {"Sc 3d": {"electrons_per_atom": 2.0, "centre_eV": -2.05, "lower_mark_eV": -6.6, "upper_mark_eV": -0.4}, "Hf 5d": {"electrons_per_atom": 3.2, "centre_eV": -2.56, "lower_mark_eV": -7.4, "upper_mark_eV": -0.5}, "Ge 4s": {"electrons_per_atom": 1.3, "centre_eV": -9.37, "lower_mark_eV": -11.5, "upper_mark_eV": -5.8}, "Ge 4p": {"electrons_per_atom": 3.0, "centre_eV": -3.45, "lower_mark_eV": -7.0, "upper_mark_eV": -1.4}}, "states_at_the_fermi_level_per_eV_per_atom": 0.34, "mean_states_per_eV_per_atom_in_ranges_from_the_fermi_level": {"−1.5 to 0 eV": 0.48, "−0.3 to 0 eV": 0.34, "0 to 0.3 eV": 0.32, "0 to 1.5 eV": 0.46}, "shares_at_the_fermi_level_percent": {"Hf 5d": 41, "Sc 3d": 39, "Ge 4p": 13, "Ge 4s": 1, "the rest": 5}, "states_at_the_fermi_level_per_eV_per_atom_of_its_element": {"Sc 3d": 0.53, "Hf 5d": 0.56, "Ge 4s": 0.007, "Ge 4p": 0.089}}, "structure": {"cell": {"a": 3.825, "b": 3.858, "c": 10.044}, "sites": [["Sc", "2a", 0, 0, 0], ["Hf", "2b", 0.5, 0, 0.2731], ["Ge", "2a", 0, 0, 0.7308], ["Ge", "2b", 0.5, 0, 0.5452]], "relaxed_in": "r²SCAN", "starting_structure": "a calculated one from the Alexandria database"}, "ground_state": {"method": "r²SCAN", "program": "our DFT code", "energy_above_hull_meV_per_atom": 6, "magnetic_order": "none"}, "notes_on_the_results": {"notes": ["Within 1.5 eV of the Fermi level the density of states, per eV and atom and averaged over about 0.1 eV, is highest (0.77) at +1.45 eV. Within 1.5 eV of the Fermi level it is lowest (0.31) at +0.15 eV."]}, "run_times": {"this_property": ["Our DFT code, r²SCAN single point with density of states (4 atoms, 900 k-points, 5,508-point k-mesh for the density of states): 24 s on 16 vCPUs (AMD EPYC)."]}}